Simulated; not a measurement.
{"formula": "Mg2Si2AsP3", "space_group": "C2", "property": "point defect", "of": {"defect": "Mg vacancy"}, "method": {"name": "r²SCAN supercell at one k-point, searched from several starting structures in PBEsol, corrected for its size, and set against HSE06's band edges", "program": "VASP 6.6.1, with our DFT code for the band edges and the permittivity, and pydefect 0.10.1 for the correction", "known_error": "This sort of defect wasn't checked systematically, but donors' levels deeper than 0.1 eV were 0.4 eV from measured ones on average, and anion vacancies' 0.6 eV, and localised holes were up to 0.8 eV too deep; formation energies were 0.5 eV off for Schottky and Frenkel pairs, nearly all in halides, and a like calculation of neutral oxygen vacancies was 0.8 eV off."}, "notes": ["Charges from +4 to −2 were calculated, in a supercell of 48 atoms whose images lie 10.5 Å apart. There, at one mean-value k-point, away from Γ, VASP relaxed 54 defect structures with PBEsol, and then, with r²SCAN, the best at each charge that the defect held. A relaxation stops, often at its first step in the second functional, once it is predicted to gain under 4 meV more in the first or 8 meV in the second, and that gain is counted. One that runs out of steps may have up to 50 meV left. The size correction (after Kumagai and Oba) uses a static permittivity of 10.2 to 10.6 by axis.", "The remaining notes are on the crystal's structure and ground state.", "The gap in r²SCAN is typically 20 to 30% too narrow, by our tests."], "caution": "Some of these results are doubtful; see the notes after them.", "values": {"host_band_gap_eV": 1.93, "stable_charges": null, "transition_levels": [{"charges": "0/-1", "above_valence_band_eV": null, "below_conduction_band_eV": null}, {"charges": "-1/-2", "above_valence_band_eV": 0.96, "below_conduction_band_eV": 0.97}], "formation_energy_with_fermi_level_at_valence_band_top_eV": {"0": null, "-1": 3.44, "-2": 4.41}, "formation_energy_with_fermi_level_in_mid_gap_eV": 2.48, "growth_for_these_energies": {"favours_the_defect": "most", "chemical_potentials_from_elements_at_0_K_eV": {"Mg": -1.35}, "in_equilibrium_with": ["solid MgSiAs₂ from the Materials Project", "solid SiAs₂ from the Materials Project"]}, "opposite_growth": {"chemical_potentials_from_elements_at_0_K_eV": {"Mg": -1.14}, "in_equilibrium_with": ["elemental Si", "solid MgSiAs₂ from the Materials Project", "solid Mg₃As₂ from the Materials Project"], "adds_to_formation_energy_eV": 0.2}, "unpaired_electrons": {"-1": 1, "-2": 0}}, "structure": {"cell": {"a": 11.771, "b": 5.752, "c": 5.788, "beta": 118.86}, "sites": [["Mg", "4c", 0.129, 0, 0.8723], ["Si", "4c", 0.127, 0.512, 0.3821], ["As", "2a", 0, 0.2937, 0], ["P", "2b", 0, 0.7171, 0.5], ["P", "4c", 0.2502, 0.2594, 0.7063]], "relaxed_in": "r²SCAN", "starting_structure": "a calculated one from the Open Quantum Materials Database"}, "ground_state": {"method": "r²SCAN", "program": "our DFT code", "energy_above_hull_meV_per_atom": 3, "magnetic_order": "none"}, "notes_on_the_results": {"notes": ["Aligned by the mean electrostatic potential, HSE06's valence-band top lies 0.29 eV below r²SCAN's, and its conduction-band bottom 0.07 eV above r²SCAN's, whose gap is 1.58 eV with the supercell's settings. Unless it is said below, a deep level stays put while those edges move, so its depth changes by that edge's shift.", "The level (0/−1) isn't given: a further hole may well be held like the one before it, but this method can't show how deeply. At the level (−1/−2) the hole is localised on a single P (one with 1 Mg and 2 Si neighbours), though it is at the point of spreading. Its energy is taken from the orbital that it empties, in the distorted cell with that orbital filled, since r²SCAN would spread it out, and moves with the valence-band top from r²SCAN to HSE06. In our tests holes that spread this far over their neighbours came out 0.2 to 0.3 eV too deep in a cell of the usual size.", "At a charge of −2, its 3 nearest P (at first 2.55 Å away) move about 0.1 Å inwards, and its nearest As (at first 2.61 Å away) moves about 0.25 Å inwards. At a charge of +2, one As atom nearby moves 2.6 Å, into the empty site, and then has 3 P at 2.38 to 2.48 Å. At a charge of +3, with one unpaired electron and 50% of the atoms' spin on one Si, one As atom nearby moves 2.5 Å, into the empty site, and then has 3 P at 2.37 to 2.50 Å. At a charge of +4, one As atom nearby moves 2.5 Å, into the empty site, and then has 3 P at 2.37 to 2.48 Å. At a charge of −1 the defect has the localised hole. 41% of its orbital is on one P, with 13% on another P and 10% on one As nearby. The first P's 2 bonds to Si, of 2.22 Å, lengthen by 0.03 Å, and its bond to Mg, of 2.51 Å, lengthens by 0.02 Å. The P moves 0.20 Å relative to those neighbours.", "These energies put the crystal 3 meV per atom above its competing phases of other formulas, which is within the functional's error, so it is taken as level with them, which narrows the chemical potentials' range or fixes them.", "The following capture's numbers are only for information, and aren't settled, since the carrier is loosely trapped, and in GaN such a one's emission came out 0.8 eV too low. At a charge of −1 the defect can capture an electron from the conduction-band bottom, which frees 0.97 eV. The atoms then move, by 1.9 amu^½ Å in mass-weighted distance, and give 0.24 eV to phonons, so the emission peaks at 0.72 eV. Of that relaxation, 0.06 eV is the correction for the cell's size, mostly for the ions' polarisation beyond it. The motion and its forces are only those within the cell. By the forces that set off that motion, the phonons' mean energy is 34 meV, and so the Huang–Rhys factor is 7.1. That makes the band 0.21 eV wide at half its height in the cold, and 0.28 eV at 300 K. The two states' parabolas cross 0.54 eV up, which is the classical barrier to capture without light. Any error in HSE06's gap passes into these energies.", "At a charge of +4 at least one starting structure didn't settle, or rearranged the whole cell, and is left out. At a charge of 0 or above, the vacancy's holes can bond the anions around it in many ways. So further starting structures brought those anions together, or moved one towards the empty site. The most promising new structures, if any, were also relaxed in r²SCAN, and count where it finds them clearly lower. A still lower one isn't ruled out.", "These further numbers aren't settled. A state at a charge of 0 isn't counted, since this method can't put a further, loosely held hole on the same footing as the trapped first one. If it is counted, then by r²SCAN's own states, at +4, +3, +2, +1, 0, −1 and −2, without the trapped one, (+2/0) lies 0.38 eV above the valence-band top, and (0/−1) lies 0.64 eV above the valence-band top. A carrier in a wide orbital is counted from its band edge there, and moves with it from r²SCAN to HSE06. The energy of so spread a hole depends on the cell. At its one k-point, the perfect crystal's highest filled level lies 0.21 eV below the valence-band top.", "With the Fermi level at the valence-band top, Si on Mg's site and a distant vacancy of Si together cost 1.2 eV less, so there this vacancy may turn into such a pair. Whether a charge more positive than 0 is stable isn't known, since that turns on an energy that this method can't give.", "These numbers aren't settled, and are only for information. The charges that came out stable are +4, +3, +2, −1 and −2. With the Fermi level at the valence-band top, the formation energy came out at 1.66 eV at a charge of +4, 1.87 eV at +3, 2.25 eV at +2, 2.92 eV at +1 and 3.39 eV or less at 0. A bound isn't a run's energy, but that of the next charge with a weakly bound carrier added. Counted from the valence-band top, the runs put the level (+4/+3) at 0.21 eV, the level (+3/+2) at 0.38 eV and the level (+2/−1) at 0.40 eV.", "At a charge of +2, +3 and +4 it has in effect become As on Mg's site beside a vacancy of As. No barrier to that change was calculated, so a plain vacancy may persist, with other levels. Only the nearest neighbours are listed, so longer bonds may be left out."]}, "run_times": {"this_property": ["Our DFT code, r²SCAN single point (8 atoms, 60 k-points): 11 s on 4 vCPUs (AMD EPYC).", "Our DFT code, HSE06 single point with band energies (8 atoms, 60 k-points, bands at 4 k-points): 62 s on 16 vCPUs (AMD EPYC).", "Our DFT code, r²SCAN single point with band energies (8 atoms, 5×5×5 k-mesh, bands at 4 k-points): 10 s on 4 vCPUs (AMD EPYC).", "Our DFT code, r²SCAN DFPT Γ-point phonons, permittivity and Born charges with their ground state (8 atoms, 96 k-points, further k-points of its own for the field's response): 38 s on 16 vCPUs (AMD EPYC).", "pydefect, finite-size charge corrections, 51 runs: 2 to 3 s each on 4 vCPUs (AMD EPYC), summing to 2.1 min.", "Its runs, timed or not, include those on the perfect crystal, and any on an element, but not those behind its hull of competing phases."]}}